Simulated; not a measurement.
{"formula": "ZnIn2Ga", "space_group": "R3m", "property": "orbital make-up of the electronic states", "method": {"name": "r²SCAN, with Löwdin's projections of the states", "program": "our DFT code", "known_error": "In our tests on 61 crystals, our DFT code and VASP agreed within 0.05 eV on a centre and 1 point on a share nine times in ten, but another choice of orbitals often changes a share by 10 to 60% of itself, and typically moves a centre by 0.1 eV, or by 0.3 for an early metal's d and 0.7 for a metal's p."}, "notes": ["Our DFT code projects the states on free atoms' orbitals, made orthogonal by Löwdin's method, and our own script averages over energy, so counts and shares are approximate.", "A shell's centre is the mean energy of the middle 80% of its filled states, over all its element's atoms, and its marks are the means around their 10% and 90% points. Its count includes its share of the bonds, so a formally empty shell has one too.", "In our tests against measurement (in arXiv:1505.05245 and arXiv:2007.11150), r²SCAN put the d states of Zn and Cd 1.6 to 3.2 eV too high.", "Energies are from the Fermi level, and states are counted down to −17 eV. A shell may have gaps between its marks, so its centre is a mean and needn't be a level. Weight in a distant band can pull a mark far out, and the centre too.", "Densities of states are of both spins, and are converged to about 5%, except beside narrow peaks and in dips. Those at the Fermi level are averaged over about 0.1 eV, so beside a steep edge they take in its tail.", "The rest of the states lies in shells that aren't named, such as most elements' outer s, or in no orbital, as between the atoms. Most metals' empty p shells aren't projected on, so their neighbours' counts and shares take in part of that weight.", "These states are calculated without spin–orbit coupling, which would split In 5p."], "structure": {"cell": {"a": 4.284, "c": 17.06}, "sites": [["Zn", "3a", 0, 0, 0], ["In", "3a", 0, 0, 0.2003], ["In", "3a", 0, 0, 0.4194], ["Ga", "3a", 0, 0, 0.627]], "relaxed_in": "r²SCAN", "starting_structure": "a calculated one from the Alexandria database"}, "values": {"filled_shells": {"Zn 3d": {"electrons_per_atom": 9.9, "centre_eV": -7.79, "lower_mark_eV": -8.0, "upper_mark_eV": -7.6}, "In 5s": {"electrons_per_atom": 1.3, "centre_eV": -4.8, "lower_mark_eV": -8.6, "upper_mark_eV": -1.2}, "In 5p": {"electrons_per_atom": 1.8, "centre_eV": -3.63, "lower_mark_eV": -8.3, "upper_mark_eV": -0.6}, "Ga 4s": {"electrons_per_atom": 1.3, "centre_eV": -6.17, "lower_mark_eV": -9.5, "upper_mark_eV": -1.7}, "Ga 4p": {"electrons_per_atom": 2.5, "centre_eV": -3.45, "lower_mark_eV": -7.7, "upper_mark_eV": -0.7}}, "states_at_the_fermi_level_per_eV_per_atom": 0.36, "mean_states_per_eV_per_atom_in_ranges_from_the_fermi_level": {"−1.5 to 0 eV": 0.37, "−0.3 to 0 eV": 0.35, "0 to 0.3 eV": 0.39, "0 to 1.5 eV": 0.4}, "shares_at_the_fermi_level_percent": {"In 5p": 44, "Ga 4p": 23, "In 5s": 17, "Ga 4s": 6, "Zn 3d": 1, "the rest": 10}, "states_at_the_fermi_level_per_eV_per_atom_of_its_element": {"Zn 3d": 0.011, "In 5s": 0.12, "In 5p": 0.32, "Ga 4s": 0.081, "Ga 4p": 0.33}}, "ground_state": {"method": "r²SCAN", "program": "our DFT code", "energy_above_hull_meV_per_atom": 77, "magnetic_order": "none"}, "notes_on_the_results": {"notes": ["Within 1.5 eV of the Fermi level the density of states, per eV and atom and averaged over about 0.1 eV, is highest (0.44) at +1.05 eV. Within 1.5 eV of the Fermi level it is lowest (0.34) at −0.20 eV.", "The remaining notes are on the crystal's structure and ground state.", "The crystal's relaxation began in space group Cm with 4 atoms in the primitive cell, and ended within 0.03 Å of the higher symmetry of space group R3m."]}, "run_times": {"this_property": ["Our DFT code, r²SCAN single point with density of states (4 atoms, 10×10×10 k-mesh, 18×18×18 k-mesh for the density of states): 20 s on 16 vCPUs (AMD EPYC)."]}}